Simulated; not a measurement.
{"formula": "Tl3RhO6", "space_group": "R-3", "property": "plasma frequency and Fermi velocity", "method": {"name": "r²SCAN", "program": "The DFT code and BoltzTraP2 26.3.1", "known_error": "In our tests on 28 metals, its plasma frequencies missed the measured ones by 13% in the median and were mostly too high, most of all in the magnets Fe and FeSn, at 1.7 and 2.6 times the measured."}, "notes": ["BoltzTraP2 interpolated the bands from 342 irreducible k-points. The sums over the Fermi surface are at 300 K, without spin–orbit coupling. The plasma frequency is Drude's, unscreened. All electrons are taken to have one mean free path λ, which isn't calculated. Correlations that make electrons heavier are left out."], "caution": "Some of these results are doubtful; see the notes after them.", "values": {"plasma_frequency_eV": 0.58, "rms_fermi_velocity_1e5_m_per_s": 1.52, "resistivity_times_mean_free_path_1e-16_ohm_m2": 280, "lowest_plasma_frequency_eV": 0.55, "highest_plasma_frequency_eV": 0.6, "resistivity_times_mean_free_path_along_best_axis_1e-16_ohm_m2": 254, "resistivity_times_mean_free_path_along_worst_axis_1e-16_ohm_m2": 353}, "structure": {"cell": {"a": 9.273, "c": 11.202}, "sites": [["Tl", "18f", 0.041, 0.263, 0.2111], ["Rh", "3a", 0, 0, 0], ["Rh", "3b", 0, 0, 0.5], ["O", "18f", 0.0307, 0.2017, 0.4094], ["O", "18f", 0.0339, 0.1822, 0.8874]], "relaxed_in": "r²SCAN", "starting_structure": "a calculated one from the Alexandria database"}, "ground_state": {"method": "r²SCAN", "program": "dft", "energy_above_hull_meV_per_atom": 0, "magnetic_order": "none"}, "notes_on_the_results": {"notes": ["The plasma frequency is 0.60 eV in the ab plane and 0.55 along c, with a root mean square of 0.58. On their own k-mesh, these sums have 0.078 states per eV and atom at the Fermi level.", "The resistivity times λ is 254 × 10⁻¹⁶ Ω m² in the ab plane and 353 along c, with a harmonic mean of 280.", "In this method it has few carriers, whose number rests on a slight overlap of the bands, so these figures are only rough.", "The remaining notes are on the crystal's structure and ground state.", "The ground state's bands, in r²SCAN, touch or overlap only slightly, and that functional can close a real gap."]}, "run_times": {"this_property": ["r²SCAN single point with band energies, 5 runs (20 atoms, 196 k-points): from 6 s (bands at 46 k-points) to 43 s (bands at 320 k-points) on 16 vCPUs, summing to 1.9 min.", "BoltzTraP2, band interpolation and Boltzmann transport, 3 runs (20 atoms, 5 bands): from 4 s (120 irreducible k-points) to 5 s (342 irreducible k-points) on 4 vCPUs (AMD EPYC), summing to 14 s.", "Together these used 31 vCPU-minutes."]}}